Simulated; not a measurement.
{"material": "amorphous Y₀.₉Al₀.₁O₁.₅ on Ge", "family": "amorphous insulators on silicon, germanium and other cubic channels", "design": {"channel": "Ge", "host": "Y", "guest": "Al", "share": 0.1, "nitrogen": 0}, "what": "one cell of amorphous Y₀.₉Al₀.₁O₁.₅", "formula": "Al4Y36O60", "method": "Quenched from the melt with the learned potential PET-MAD, which also gave the vibrations, and relaxed with its cell in r²SCAN (our DFT code). The gap with vibrations is from one snapshot, so its difference from the gap at rest is noisy. A gap is at Γ. It passes over one filled level for every 20 anions, and up to as many empty ones that are spread over fewer than ten atoms. The optical permittivity is from r²SCAN in VASP.", "check_against_measurements": {"summary": "This method failed its check, against internal photoemission from one group on 12 channels and photoemission from seven groups on silicon. Between channels, a change in the insulator's conduction edge over the channel's valence edge was 0.68 eV off (root mean square), where 0.5 was allowed and predicting no change gives 0.70. A change of insulator was 0.69 eV off for electrons, against 0.64, and 0.87 for holes, against 0.92. Without silica, both were about twice as far off as predicting no change. Against internal photoemission, the conduction edges of insulators other than silica lay 0.5 eV too low on silicon, on average, and 0.5 eV too high on germanium. Barriers for holes were 0.7 eV too high on average, and Al₂O₃'s and HfO₂'s on silicon 0.9 to 2.3 eV too high. Nine of the alloy channels weren't compared, SiGe among them. The channel's gap, which the barrier for electrons subtracts, is unchecked, as are the density, the permittivity and the bonds.", "properties": {}}, "caveats": ["By our own rule, a cell is partly crystallised if its cations' strongest Bragg peak is over half a perfect crystal's. Glassy ones have 0.15 to 0.4 of it, and some lie between.", "The hybrid's gaps of these glasses can miss those of real films by about 2 eV either way. Silica's is 9.9 eV against a measured 8.9 (Afanas'ev and Stesmans, 2000)."], "quench_ps": 14.1, "partly_crystallised": false, "density_g_cm3": 4.923, "optical_permittivity_zz": 3.773, "gap_ev": {"r2scan": 4.588, "hse06": 5.551, "dielectric_dependent_pbe0": 6.423, "dielectric_dependent_pbe0_with_vibrations": 6.22}, "cations": {"Al": {"anions_around": 4.0, "median_bond_angstrom": 1.764}, "Y": {"anions_around": 6.361, "median_bond_angstrom": 2.291}}, "largest_force_left_ev_angstrom": 0.038, "structure_from_learned_potential": {"lattice_angstrom": [[11.32, 0.0, 0.0], [0.0, 11.32, 0.0], [0.0, 0.0, 11.32]], "sites_fractional": [["O", 0.154, 0.4981, 0.4164], ["Y", 0.1254, 0.3006, 0.3482], ["Y", 0.0947, 0.2198, 0.9811], ["O", 0.9963, 0.1045, 0.1118], ["Y", 0.5694, 0.9596, 0.4988], ["O", 0.9315, 0.3394, 0.3308], ["Y", 0.8013, 0.2231, 0.8615], ["Y", 0.8336, 0.1894, 0.4514], ["O", 0.72, 0.2316, 0.0396], ["Y", 0.3243, 0.4451, 0.5415], ["Y", 0.2278, 0.5467, 0.2303], ["O", 0.6201, 0.5456, 0.9654], ["O", 0.2716, 0.9147, 0.1354], ["O", 0.0242, 0.8545, 0.1369], ["O", 0.0292, 0.6719, 0.5447], ["Y", 0.9448, 0.5207, 0.9879], ["O", 0.1481, 0.343, 0.1453], ["O", 0.8555, 0.7085, 0.023], ["Y", 0.5916, 0.2367, 0.6298], ["O", 0.5676, 0.9622, 0.2948], ["O", 0.272, 0.1242, 0.9941], ["Y", 0.3996, 0.8516, 0.27], ["O", 0.66, 0.7869, 0.4459], ["O", 0.2514, 0.1438, 0.2912], ["O", 0.7739, 0.0188, 0.8583], ["O", 0.7619, 0.9504, 0.1211], ["O", 0.4027, 0.6099, 0.8357], ["O", 0.1715, 0.3108, 0.8291], ["O", 0.0225, 0.1252, 0.3875], ["Y", 0.2284, 0.7588, 0.4904], ["Y", 0.8112, 0.4481, 0.646], ["Y", 0.1197, 0.0078, 0.2325], ["O", 0.3708, 0.9136, 0.4568], ["O", 0.784, 0.5735, 0.4981], ["O", 0.2076, 0.8066, 0.6832], ["O", 0.5772, 0.7877, 0.8862], ["Y", 0.9155, 0.9552, 0.9974], ["O", 0.1841, 0.5328, 0.6642], ["Y", 0.165, 0.9703, 0.7815], ["Y", 0.337, 0.272, 0.1472], ["O", 0.8565, 0.7057, 0.2875], ["O", 0.6416, 0.5962, 0.6976], ["O", 0.2103, 0.2752, 0.5225], ["Y", 0.2546, 0.4883, 0.8542], ["Al", 0.9409, 0.7237, 0.1573], ["O", 0.885, 0.5628, 0.8012], ["Y", 0.3042, 0.1005, 0.4943], ["Y", 0.8623, 0.0046, 0.6827], ["Y", 0.5541, 0.3215, 0.3646], ["O", 0.0565, 0.0322, 0.6211], ["Y", 0.3617, 0.2206, 0.8316], ["Y", 0.0811, 0.2392, 0.6716], ["O", 0.1263, 0.9078, 0.403], ["Y", 0.538, 0.4702, 0.8043], ["O", 0.0484, 0.8446, 0.8836], ["O", 0.5223, 0.2586, 0.1831], ["Y", 0.8531, 0.7553, 0.4988], ["Y", 0.6271, 0.0906, 0.1548], ["O", 0.989, 0.4028, 0.5853], ["O", 0.0155, 0.0886, 0.8584], ["O", 0.4922, 0.0139, 0.0268], ["O", 0.8228, 0.4484, 0.1303], ["Y", 0.7423, 0.6954, 0.8385], ["Y", 0.6914, 0.8182, 0.2418], ["O", 0.1085, 0.6031, 0.9033], ["O", 0.5399, 0.1597, 0.7986], ["Al", 0.0257, 0.9964, 0.4748], ["O", 0.3927, 0.374, 0.7168], ["Y", 0.8222, 0.4999, 0.3208], ["Y", 0.0374, 0.6988, 0.7484], ["Y", 0.6338, 0.4034, 0.0964], ["Al", 0.3424, 0.985, 0.0149], ["Y", 0.877, 0.2582, 0.1603], ["Y", 0.4004, 0.7696, 0.7297], ["O", 0.3016, 0.6257, 0.0668], ["O", 0.052, 0.6152, 0.1436], ["O", 0.3123, 0.8819, 0.9005], ["O", 0.7193, 0.3286, 0.5045], ["Y", 0.5821, 0.6114, 0.512], ["O", 0.9354, 0.3241, 0.9593], ["O", 0.2726, 0.1085, 0.6961], ["Y", 0.5827, 0.9792, 0.8503], ["O", 0.2858, 0.705, 0.3171], ["O", 0.737, 0.191, 0.2878], ["O", 0.7026, 0.0805, 0.5815], ["O", 0.3959, 0.6593, 0.5615], ["Al", 0.0776, 0.5222, 0.5487], ["O", 0.8549, 0.7986, 0.6999], ["O", 0.5111, 0.4312, 0.518], ["O", 0.6909, 0.3519, 0.7671], ["O", 0.8796, 0.9502, 0.4839], ["Y", 0.1657, 0.7565, 0.0218], ["O", 0.398, 0.3685, 0.9688], ["O", 0.344, 0.3943, 0.304], ["Y", 0.4817, 0.6756, 0.0106], ["O", 0.5317, 0.7412, 0.1829], ["O", 0.4829, 0.1609, 0.4844], ["O", 0.6363, 0.4752, 0.2824], ["O", 0.5205, 0.9091, 0.6795], ["O", 0.8847, 0.2077, 0.6768]]}, "structure_after_r2scan": {"lattice_angstrom": [[11.466, -0.083, -0.104], [-0.083, 11.238, -0.035], [-0.104, -0.035, 11.176]], "sites_fractional": [["O", 0.16, 0.5007, 0.4144], ["Y", 0.1229, 0.2997, 0.3511], ["Y", 0.0945, 0.2192, 0.9833], ["O", 0.9953, 0.1047, 0.114], ["Y", 0.5693, 0.959, 0.4987], ["O", 0.932, 0.341, 0.328], ["Y", 0.7967, 0.2257, 0.8618], ["Y", 0.8361, 0.1885, 0.451], ["O", 0.7136, 0.2324, 0.0379], ["Y", 0.325, 0.4482, 0.5458], ["Y", 0.2313, 0.5401, 0.2251], ["O", 0.6145, 0.5437, 0.9592], ["O", 0.2703, 0.9145, 0.1346], ["O", 0.0242, 0.8538, 0.1403], ["O", 0.0264, 0.6692, 0.5391], ["Y", 0.9438, 0.5197, 0.9865], ["O", 0.1542, 0.3446, 0.1498], ["O", 0.8585, 0.7089, 0.0216], ["Y", 0.597, 0.2327, 0.63], ["O", 0.5687, 0.9607, 0.2942], ["O", 0.2672, 0.1193, 0.9914], ["Y", 0.4005, 0.8512, 0.268], ["O", 0.6617, 0.7878, 0.445], ["O", 0.2507, 0.1435, 0.2957], ["O", 0.7737, 0.0216, 0.8583], ["O", 0.7595, 0.9499, 0.1179], ["O", 0.4048, 0.613, 0.8282], ["O", 0.1708, 0.3118, 0.8336], ["O", 0.0223, 0.1267, 0.3884], ["Y", 0.2222, 0.7537, 0.4819], ["Y", 0.8174, 0.4441, 0.6424], ["Y", 0.12, 0.0069, 0.2333], ["O", 0.3714, 0.9108, 0.4556], ["O", 0.7828, 0.5735, 0.4985], ["O", 0.2057, 0.8087, 0.6766], ["O", 0.5871, 0.7907, 0.8917], ["Y", 0.9157, 0.9526, 0.9977], ["O", 0.1831, 0.5365, 0.6637], ["Y", 0.1657, 0.9703, 0.7837], ["Y", 0.3385, 0.2678, 0.1543], ["O", 0.8546, 0.705, 0.2873], ["O", 0.6424, 0.6101, 0.6913], ["O", 0.2123, 0.275, 0.5251], ["Y", 0.2599, 0.4898, 0.867], ["Al", 0.9417, 0.7218, 0.1598], ["O", 0.8852, 0.5622, 0.7986], ["Y", 0.3044, 0.0974, 0.4974], ["Y", 0.8664, 0.0072, 0.686], ["Y", 0.5493, 0.3252, 0.3699], ["O", 0.0564, 0.0369, 0.6238], ["Y", 0.3638, 0.2225, 0.8368], ["Y", 0.0832, 0.2417, 0.6725], ["O", 0.1263, 0.9106, 0.407], ["Y", 0.5403, 0.4787, 0.7846], ["O", 0.0533, 0.8418, 0.8864], ["O", 0.5227, 0.2561, 0.1878], ["Y", 0.8526, 0.7563, 0.5002], ["Y", 0.6263, 0.0901, 0.1554], ["O", 0.9915, 0.4, 0.5758], ["O", 0.0145, 0.0849, 0.8587], ["O", 0.4875, 0.0152, 0.0274], ["O", 0.8155, 0.4489, 0.1286], ["Y", 0.7462, 0.6993, 0.8377], ["Y", 0.6903, 0.817, 0.2397], ["O", 0.1068, 0.5997, 0.9041], ["O", 0.541, 0.1644, 0.8015], ["Al", 0.0256, 0.9981, 0.4763], ["O", 0.382, 0.38, 0.727], ["Y", 0.82, 0.499, 0.3207], ["Y", 0.0409, 0.6955, 0.7475], ["Y", 0.6274, 0.403, 0.094], ["Al", 0.3401, 0.9828, 0.013], ["Y", 0.873, 0.257, 0.1586], ["Y", 0.395, 0.7716, 0.7207], ["O", 0.3008, 0.6165, 0.0556], ["O", 0.0512, 0.6136, 0.1451], ["O", 0.314, 0.8771, 0.8977], ["O", 0.7195, 0.3268, 0.5], ["Y", 0.5844, 0.611, 0.5041], ["O", 0.9344, 0.3211, 0.9641], ["O", 0.2751, 0.1077, 0.6992], ["Y", 0.5835, 0.9809, 0.8534], ["O", 0.2764, 0.7097, 0.3035], ["O", 0.7412, 0.1863, 0.286], ["O", 0.705, 0.0788, 0.5828], ["O", 0.395, 0.6557, 0.5516], ["Al", 0.0798, 0.5218, 0.5447], ["O", 0.8607, 0.8016, 0.7012], ["O", 0.5156, 0.4277, 0.5395], ["O", 0.6925, 0.3569, 0.7642], ["O", 0.8807, 0.9531, 0.4839], ["Y", 0.1647, 0.7534, 0.0267], ["O", 0.3908, 0.3653, 0.9838], ["O", 0.3545, 0.3961, 0.3122], ["Y", 0.4826, 0.676, 0.0045], ["O", 0.5289, 0.7379, 0.1834], ["O", 0.4826, 0.1584, 0.4856], ["O", 0.6329, 0.4785, 0.2869], ["O", 0.5183, 0.912, 0.6808], ["O", 0.8851, 0.2145, 0.6788]]}, "run_times": ["r²SCAN and HSE06 on the channel's crystal in our DFT code (8 atoms): 44 s on 16 vCPUs (Intel Xeon).", "melt, quench and vibrations of the glass with PET-MAD, 6 runs (100 atoms): 1,407 to 1,757 s each on 4 vCPUs (AMD EPYC).", "r²SCAN relaxation of the glass in our DFT code, 6 runs (100 atoms): 154 to 314 s each on 16 vCPUs (AMD EPYC).", "levels of the glass in our DFT code, once with HSE06 and twice with dielectric-dependent PBE0, 6 runs (100 atoms): 286 to 358 s each on 16 vCPUs (AMD EPYC, Intel Xeon).", "melt and quench of the insulator on the channel with PET-MAD, 10 runs (229 atoms): 893 to 1,689 s each on 16 vCPUs (AMD EPYC).", "r²SCAN relaxation of the stack in our DFT code, 10 runs (229 atoms): 256 to 777 s each on 16 vCPUs (AMD EPYC, Intel Xeon)."]}